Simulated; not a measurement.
{"formula": "C12H22O6Zn", "space_group": "P-1", "property": "relaxed structure and formation energy", "method": {"name": "r²SCAN+rVV10", "program": "dft", "known_error": "On molecular and organic crystals with hydrogen in our tests, none with a Hubbard U, it put 14 formation energies 0.1 eV per atom below their measured enthalpies, and made volumes 5% too small, on average. Its competing phases and elements may have used any of our builds. Put on one zero, their energies agreed within 0.13 meV per atom in nine of ten, but about one magnetic run in fifty ended in another state."}, "notes": ["The hull is built from a list of measured and predicted phases of these elements, in the same method. Most of those were relaxed by a learned potential and then loosely by DFT, which in a few left the potential's cell as it was.", "The formation energy leaves out zero-point energy, which matters with so much hydrogen.", "The cohesive energy is relative to free atoms, and not to free molecules.", "An organic compound can lie far above the hull and still keep, since its bonds change only over high barriers.", "The groups are judged by their atoms' distances, and leave out bonds to metals.", "A label such as H1 counts that element's sites, in the structure's order.", "The formation energy is relative to hcp Zn, H₂ molecules, graphite and O₂ molecules.", "Our list of phases has no other structure of this formula, so none was compared.", "In a crystal of molecules, the gap in r²SCAN+rVV10 was typically 35 to 45% narrower than by G₀W₀ in our tests."], "structure": {"cell": {"a": 5.266, "b": 7.149, "c": 10.279, "alpha": 69.46, "beta": 81.49, "gamma": 76.5}, "sites": [["Zn", "1a", 0, 0, 0], ["H", "2i", 0.0165, 0.4728, 0.8628], ["H", "2i", 0.162, 0.7075, 0.5188], ["H", "2i", 0.1798, 0.0343, 0.5633], ["H", "2i", 0.2832, 0.5103, 0.931], ["H", "2i", 0.2584, 0.5336, 0.4238], ["H", "2i", 0.2517, 0.1591, 0.2913], ["H", "2i", 0.3434, 0.3688, 0.8129], ["H", "2i", 0.3707, 0.1676, 0.0483], ["H", "2i", 0.4002, 0.3725, 0.2266], ["H", "2i", 0.4393, 0.7237, 0.3954], ["H", "2i", 0.4471, 0.2048, 0.4], ["C", "2i", 0.0761, 0.8292, 0.3002], ["C", "2i", 0.1473, 0.0358, 0.6693], ["C", "2i", 0.212, 0.4034, 0.8979], ["C", "2i", 0.2413, 0.6914, 0.4182], ["C", "2i", 0.337, 0.9099, 0.7611], ["C", "2i", 0.4282, 0.2135, 0.2939], ["O", "2i", 0.153, 0.8118, 0.1819], ["O", "2i", 0.1943, 0.2221, 1.0131], ["O", "2i", 0.3302, 0.8946, 0.8888]], "relaxed_in": "r²SCAN+rVV10", "before_relaxation": {"source": "a measured one from the Crystallography Open Database", "space_group": "P-1", "cell": {"a": 5.299, "b": 7.481, "c": 10.457, "alpha": 69.18, "beta": 81.39, "gamma": 75.48}, "sites": [["Zn", "1a", 0, 0, 0], ["H", "2i", 0.0311, 0.4482, 0.8488], ["H", "2i", 0.1537, 0.7233, 0.5013], ["H", "2i", 0.182, 0.0267, 0.5822], ["H", "2i", 0.2463, 0.4937, 0.9182], ["H", "2i", 0.2529, 0.5691, 0.4212], ["H", "2i", 0.2699, 0.1724, 0.2805], ["H", "2i", 0.3352, 0.3714, 0.8148], ["H", "2i", 0.346, 0.18, 0.03], ["H", "2i", 0.4067, 0.3562, 0.2269], ["H", "2i", 0.4128, 0.7337, 0.4006], ["H", "2i", 0.4442, 0.2051, 0.3794], ["C", "2i", 0.0755, 0.8419, 0.2971], ["C", "2i", 0.1513, 0.0287, 0.6736], ["C", "2i", 0.2036, 0.3971, 0.8863], ["C", "2i", 0.2381, 0.7049, 0.4155], ["C", "2i", 0.3354, 0.9026, 0.7673], ["C", "2i", 0.4253, 0.2184, 0.2844], ["O", "2i", 0.159, 0.8277, 0.1807], ["O", "2i", 0.2007, 0.2192, 0.9987], ["O", "2i", 0.3219, 0.8827, 0.8943]]}}, "values": {"formation_energy_eV_per_atom": -0.428, "energy_above_hull_meV_per_atom": 138, "cohesive_energy_eV_per_atom": 4.4, "band_gap_eV": 3.29, "gap_is_direct": false, "least_direct_gap_eV": 3.32, "density_g_per_cm3": 1.55, "volume_Å3_per_atom": 8.57, "magnetic_order": "none", "covalent_groups_of_non_metals_per_formula_unit": {"CH4O": 2, "C5H7O2": 2}, "dimensions_of_bonding": 0, "is_polar": false, "nearest_neighbours_Å": {"H–O": 0.99, "H–C": 1.08, "C–O": 1.26, "Zn–O": 2.03}, "neighbours": {"Zn": "6 O (2 at 2.03, 2 at 2.07 and 2 at 2.13 Å) [ZnO₆ octahedron]", "H1, H2, H3, H4, H5, H6, H7, H9, H10 and H11": "1 C at 1.08 to 1.10 Å", "H8": "1 O at 0.99 Å, facing 1 O at 1.69 Å (O–H···O 172°)", "C1 and C5": "1 O at 1.26 to 1.27 Å and 2 C at 1.40 to 1.51 Å", "C2": "1 H at 1.08 Å and 2 C at 1.40 and 1.41 Å (C–C–C 126°)", "C3": "3 H at 1.09 Å and 1 O at 1.43 Å", "C4 and C6": "3 H at 1.09 to 1.10 Å and 1 C at 1.50 to 1.51 Å", "O1 and O3": "1 C at 1.26 to 1.27 Å and 1 Zn at 2.03 to 2.07 Å (C–O–Zn 124 to 125°)", "O2": "1 H at 0.99 Å, 1 C at 1.43 Å and 1 Zn at 2.13 Å (C–O–Zn 121°)"}, "lowest_mixture_of_other_formulas": [{"formula": "CH4", "space_group": "I-43m", "share_of_atoms": 0.366, "formation_energy_eV_per_atom": -0.258, "structure_is_from": "the Materials Project"}, {"formula": "H2O", "space_group": "R-3", "share_of_atoms": 0.366, "formation_energy_eV_per_atom": -1.067, "structure_is_from": "the Materials Project"}, {"formula": "C", "share_of_atoms": 0.22}, {"formula": "ZnO", "space_group": "P6_3mc", "share_of_atoms": 0.049, "formation_energy_eV_per_atom": -1.665, "structure_is_from": "the Materials Project"}], "energy_above_that_mixture_meV_per_atom": 138}, "measured": ["Measured at 100 K: a = 5.299 Å, b = 7.481 Å, c = 10.457 Å, α = 69.18°, β = 81.39° and γ = 75.48° (Lerner and Bolte, Acta Crystallographica E, 2004; COD 2204345). The relaxed volume is 6.1% smaller. In the measured cell, the relaxed fractional coordinates put every atom but H within 0.16 Å of its measured place, and every H within 0.33 Å. A measured place of H is often rough, above all where it was found with X-rays, which hardly see H and put it too near the atom that it is bonded to.", "Measured: volume 9.13 Å³/atom (100 K, diffraction)."], "notes_on_the_results": {"notes": ["DFT reaches this structure both by itself and after a learned potential has taken the relaxation's first steps. No distortion of lower symmetry was looked for, except any that an order of spins or orbitals brings, so the crystal may be unstable against one.", "Its volume ends 6% smaller than in the measured structure from which it began. The calculation leaves out thermal and zero-point expansion.", "The strongest bonds, judged by their lengths, form separate ZnH₂₂C₁₂O₆ groups, and the shortest contact between those is H–O at 1.69 Å. Between atoms other than H it is O–O at 2.68 Å.", "No moments survive from a start with parallel spins.", "The band gap is indirect, from the zone-boundary point k = (0.5, 0.5, 0.5) to the zone-boundary point k = (0, 0, 0.5). The least direct gap lies at the zone-boundary point k = (0, 0, 0.5). Here k is in the reciprocal axes of the conventional cell."]}, "run_times": {"relaxation_and_ground_state": ["The learned potential PET-MAD, first guess at the structure, which DFT may not use (41 atoms): 31 s on 4 vCPUs (AMD EPYC).", "r²SCAN+rVV10 single point, 2 runs (41 atoms, 30 k-points, spin-polarised): 9 to 13 s each on 16 vCPUs (AMD EPYC).", "r²SCAN+rVV10 relaxation, 5 runs (41 atoms): from 6 s (30 k-points, 2 steps) to 20 s (120 k-points, 2 steps) on 16 vCPUs (AMD EPYC), summing to 77 s.", "r²SCAN+rVV10 single point with band energies, 2 runs (41 atoms, 30 k-points): 6 s (bands at 30 k-points) and 13 s (bands at 116 k-points) on 16 vCPUs (AMD EPYC).", "Together these used 34 vCPU-minutes."]}}